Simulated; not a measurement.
{"formula": "Sc5Ru4Pb", "space_group": "P4/mmm", "property": "Mössbauer parameters", "of": {"nucleus": "99Ru"}, "method": {"name": "r²SCAN", "program": "dft", "known_error": "In our tests its isomer shifts missed 11 measured ones by 0.06 mm/s on average, of a range of 1.9."}, "notes": ["The parameters are for atoms at rest. Velocities are for the γ ray of 89.4 keV. The coupling is eQVzz, for the excited level's tabulated quadrupole moment Q of +231 mb (Stone, IAEA, INDC(NDS)-0833, 2021). A site's number counts its element's sites in the structure's order.", "The isomer shift is against Ru metal, from the density at the nucleus by a straight line that is fitted to the measured shifts of 11 sites. Four of those are complex ions, which we calculated in salts of our own choice. We haven't compared this nucleus's calculated couplings with measured ones.", "Spin–orbit coupling is left out, which can move the gradients at and beside Pb. In our tests it moved some heavy elements' by next to nothing, and Bi's in Bi₂Se₃ by over half."], "structure": {"cell": {"a": 3.254, "c": 16.859}, "sites": [["Sc", "1a", 0, 0, 0], ["Sc", "2g", 0, 0, 0.1849], ["Sc", "2g", 0, 0, 0.3672], ["Ru", "2h", 0.5, 0.5, 0.0942], ["Ru", "2h", 0.5, 0.5, 0.284], ["Pb", "1d", 0.5, 0.5, 0.5]], "relaxed_in": "r²SCAN", "starting_structure": "a calculated one from the Open Quantum Materials Database"}, "values": {"sites": {"Ru1": {"isomer_shift_mm_per_s": -0.15, "quadrupole_coupling_mm_per_s": -0.14, "Vzz_1e21_V_per_m2": -1.87, "asymmetry": 0, "Vzz_axis": "along c"}, "Ru2": {"isomer_shift_mm_per_s": -0.08, "quadrupole_coupling_mm_per_s": 0.47, "Vzz_1e21_V_per_m2": 6.03, "asymmetry": 0, "Vzz_axis": "along c"}}, "mean_isomer_shift_mm_per_s": -0.12}, "ground_state": {"method": "r²SCAN", "program": "dft", "energy_above_hull_meV_per_atom": 0, "magnetic_order": "none"}, "notes_on_the_results": {"notes": ["By Löwdin's projections, Ru1's d orbitals hold 7.61 electrons, and dxy + dx²−y² − (dxz + dyz)/2 − dz² is +0.01, with z along the axis of Vzz; Ru2's d orbitals hold 7.58 electrons, and dxy + dx²−y² − (dxz + dyz)/2 − dz² is −0.06, with z along the axis of Vzz. These counts move charge from anions to cations, so they compare only between sites with like neighbours, and to about 0.03 electron. A positive imbalance makes Vzz more positive, but uneven p orbitals, which aren't counted, often outweigh it."]}, "run_times": {"this_property": ["r²SCAN single point with electric field gradients (10 atoms, 2,352 k-points): 31 s on 16 vCPUs (Intel Xeon).", "r²SCAN single point with electric field gradients (10 atoms, 1,024 k-points): 52 s on 4 vCPUs (Intel Xeon).", "r²SCAN single point (10 atoms, 484 k-points): 37 s on 4 vCPUs (Intel Xeon).", "Together these used 14 vCPU-minutes."]}}